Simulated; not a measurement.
{"formula": "NiGaRhO4", "space_group": "P4_122", "property": "band gap", "method": {"name": "HSE06, without phonons or spin–orbit coupling", "program": "dft", "known_error": "In our tests on 44 magnetic insulators of 3d metals, HSE06 missed the measured gap, mostly an edge of absorption, by 0.7 eV on average, and was usually too wide."}, "notes": ["Whether the gap is direct is judged in the zone of the magnetic cell, which is twice as large as the crystal's primitive cell and folds its bands.", "Excitations within a partly filled d shell can absorb light far below this gap.", "The remaining notes are on the crystal's structure and ground state.", "r²SCAN+U can choose the wrong magnetic order, or give one to a crystal that really has none."], "structure": {"cell": {"a": 5.918, "c": 8.356}, "sites": [["Ni", "4a", 0, 0.2412, 0], ["Ga", "4c", 0.2519, 0.2519, 0.375], ["Rh", "4b", 0.5, 0.2446, 0], ["O", "8d", 0.0051, 0.2526, 0.7533], ["O", "8d", 0.2512, 0.4876, 0.9945]], "relaxed_in": "r²SCAN+U (U = 2.4 eV on Ni)", "starting_structure": "a calculated one from the Open Quantum Materials Database"}, "values": {"band_gap_eV": 3.04, "gap_type": "direct", "least_direct_gap_eV": 3.04, "sizes_of_the_largest_moments_within_atomic_spheres_μB": {"Ni": 1.71}}, "ground_state": {"method": "r²SCAN+U", "program": "dft", "energy_above_hull_meV_per_atom": 0, "band_gap_eV": 1.52, "magnetic_order": "antiferromagnetic"}, "run_times": {"this_property": ["HSE06 single point with band energies (56 atoms, 8 k-points, bands at 2 k-points, spin-polarised): 81 s on 32 vCPUs (AMD EPYC)."]}}